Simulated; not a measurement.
{"formula": "Ta2O5", "space_group": "Cm", "property": "point defect", "of": {"defect": "Cl on O's site", "site": ["O", "2a", 0.5946, 0, 0.3662]}, "method": {"name": "HSE06 supercell at one k-point, with the atoms held where r²SCAN left them after a search in PBEsol, and corrected for its size", "program": "VASP 6.6.1, with our DFT code for the band gap and the permittivities, and pydefect 0.10.1 for the correction"}, "notes": ["Charges from +1 to −1 were calculated, in a supercell of 84 atoms whose images lie 10.0 Å apart. There, at one mean-value k-point, away from Γ, VASP relaxed twelve defect structures with PBEsol, and then, with r²SCAN, the best at each charge that the defect held. A relaxation stops, often at its first step in the second functional, once it is predicted to gain under 4 meV more in the first or 8 meV in the second, and that gain is counted. One that runs out of steps may have up to 50 meV left. The size correction (after Kumagai and Oba) uses a static permittivity of 22 to 33 by axis. Of three sites it is on the one that is lowest at a charge of +1, by 0.93 and 2.13 eV in PBEsol. Its other charges were started only there, and on another site its levels may differ. Of the eleven sites that O has, only three were calculated.", "Only the nearest neighbours are listed, so longer bonds may be left out.", "In such a compound of Ta, HSE06's gap may be too wide as well as too narrow, and the levels' depths err with it.", "The remaining notes are on the crystal's structure and ground state.", "In a wide-gap oxide of Ti, V, Nb, Ta, Mo or W, the gap in r²SCAN is typically 0 to 15% below the measured edge of absorption, by our tests."], "caution": "Some of these results are doubtful; see the notes after them.", "values": {"host_band_gap_eV": 4.64, "stable_charges": [1, 0], "further_charges_may_be_stable": true, "transition_levels": [{"charges": "+1/0", "above_valence_band_eV": 4.29, "below_conduction_band_eV": 0.35}]}, "structure": {"cell": {"a": 12.646, "b": 6.989, "c": 7.149, "beta": 121.84}, "sites": [["Ta", "2a", 0, 0, 0], ["Ta", "2a", 0.0483, 0, 0.5536], ["Ta", "2a", 0.4796, 0, 0.4523], ["Ta", "2a", 0.5438, 0, 0.0457], ["Ta", "4b", 0.2739, 0.2641, 0.0405], ["O", "2a", 0.0739, 0, 0.3191], ["O", "2a", 0.3158, 0, 0.161], ["O", "2a", 0.5091, 0, 0.7393], ["O", "2a", 0.5946, 0, 0.3662], ["O", "2a", 0.7285, 0, 0.1449], ["O", "2a", 0.8262, 0, 0.9457], ["O", "2a", 0.9562, 0, 0.7042], ["O", "4b", 0.1249, 0.208, 0.0603], ["O", "4b", 0.165, 0.1949, 0.737], ["O", "4b", 0.4238, 0.2005, 0.9943], ["O", "4b", 0.4255, 0.269, 0.3751]], "relaxed_in": "r²SCAN", "starting_structure": "a calculated one from the Materials Project"}, "ground_state": {"method": "r²SCAN", "program": "our DFT code", "energy_above_hull_meV_per_atom": 56, "magnetic_order": "none"}, "notes_on_the_results": {"notes": ["VASP then ran HSE06 on two of the defect's structures and on the perfect cell, with the atoms held. Those are the states that were stable in r²SCAN or might become so, and the hybrid hasn't tested any other charge. The valence-band top is the perfect cell's highest level, moved by r²SCAN's step from its k-point to the true top, and the gap of 4.6 eV is HSE06's by our DFT code. These values leave out spin–orbit coupling, which narrows the ground state's gap by 0.04 eV.", "As the Fermi level rises through the gap, the defect's charge goes from +1 to 0. (+1/0) lies 4.29 eV above the valence-band top and 0.35 eV below the conduction-band bottom. No negative state was found to be stable in the gap (but no starting structure put a second electron into the first one's distortion).", "Counting from the valence-band top, the study from r²SCAN's energies, in the same gap, has (+1/0) at 4.03 eV. That study's energy at a charge of 0 isn't plain r²SCAN's, whose self-interaction tends to spread a carrier. The trapped electron's energy is taken from its orbital, as calculated in the same structure without that carrier.", "At a charge of +1, it has 2 Ta at 2.33 to 2.61 Å, where O had 2 Ta at 1.85 to 2.03 Å, and lies 0.7 Å off the site. At a charge of 0, with one unpaired electron and 83% of the atoms' spin on one Ta, it has 2 Ta at 2.39 to 2.54 Å and 1 O at 2.88 Å, where O had 2 Ta at 1.85 to 2.03 Å and 1 O at 2.86 Å, and lies 0.6 Å off the site.", "With self-interaction taken out, the study in r²SCAN traps an electron 0.61 eV from the conduction-band bottom, at a charge of 0. Methods can differ by half an eV or more on such a carrier, even on one structure.", "At a charge of −1 the extra electrons spread widely from each of the search's usual starting structures that settled in PBEsol, whose conduction band lies too low. So four distorted starting structures were relaxed again at a k-point where that band lies 0.10 eV higher. None gave a settled structure with those electrons localised in the gap. A DX centre isn't ruled out.", "The remaining notes are on the crystal's structure and ground state.", "The crystal lies 56 meV per atom above another structure of this formula, one built by analogy with a form of Nb₂O₅, in space group C2/c.", "Another structure of this formula, one from the Materials Project in space group C2/m, lies 42 meV per atom below the crystal."], "on_the_method": {"known_error": "Twenty donors' levels were 0.13 eV from measured ones on average, but the eight deeper than 0.1 eV were 0.3 off and the worst 1.2."}}, "run_times": {"this_property": ["Our DFT code, r²SCAN single point (21 atoms, 48 k-points): 16 s on 4 vCPUs (AMD EPYC).", "Our DFT code, HSE06 single point with band energies (21 atoms, 3×3×3 k-mesh, bands at 6 k-points): 1.9 min on 16 vCPUs (AMD EPYC).", "Our DFT code, r²SCAN single point with band energies (21 atoms, 75 k-points, bands at 4 k-points): 26 s on 4 vCPUs (AMD EPYC).", "Our DFT code, r²SCAN DFPT Γ-point phonons, permittivity and Born charges with their ground state (21 atoms, 48 k-points, further k-points of its own for the field's response): 69 s on 16 vCPUs (AMD EPYC).", "pydefect, finite-size charge corrections, 18 runs: 2 to 4 s each on 4 vCPUs, summing to 46 s.", "Its runs, timed or not, include those on the perfect crystal, and the semilocal search for the defect's structures."]}}